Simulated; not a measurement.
{"formula": "CoNi2As4", "space_group": "C2/m", "property": "plasma frequency and Fermi velocity", "method": {"name": "r²SCAN", "program": "The DFT code and BoltzTraP2 26.3.1", "known_error": "In our tests on 28 metals, its plasma frequencies missed the measured ones by 13% in the median and were mostly too high, most of all in the magnets Fe and FeSn, at 1.7 and 2.6 times the measured."}, "notes": ["BoltzTraP2 interpolated the bands from 580 irreducible k-points. The sums over the Fermi surface are at 300 K, without spin–orbit coupling. The plasma frequency is Drude's, unscreened. All electrons are taken to have one mean free path λ, which isn't calculated. Correlations that make electrons heavier are left out.", "The remaining notes are on the crystal's structure and ground state.", "r²SCAN puts the magnetic metals Cr, Fe and Co too low in energy beside many of their compounds, so one that has been made can seem unstable, most of all where that element is among its competing phases."], "structure": {"cell": {"a": 11.139, "b": 3.566, "c": 6.004, "beta": 119.51}, "sites": [["Co", "2a", 0, 0, 0], ["Ni", "4i", 0.264, 0, 0.2841], ["As", "4i", 0.1078, 0, 0.4558], ["As", "4i", 0.3688, 0, 0.0236]], "relaxed_in": "r²SCAN", "starting_structure": "a calculated one from the Alexandria database"}, "values": {"plasma_frequency_eV": 4.65, "rms_fermi_velocity_1e5_m_per_s": 5.62, "resistivity_times_mean_free_path_1e-16_ohm_m2": 13.6, "lowest_plasma_frequency_eV": 3.23, "highest_plasma_frequency_eV": 6.14, "resistivity_times_mean_free_path_along_best_axis_1e-16_ohm_m2": 8.16, "resistivity_times_mean_free_path_along_worst_axis_1e-16_ohm_m2": 27.4}, "ground_state": {"method": "r²SCAN", "program": "dft", "energy_above_hull_meV_per_atom": 69, "magnetic_order": "none"}, "notes_on_the_results": {"notes": ["The plasma frequency is 6.14 eV along b, 4.10 at 5° from c and 3.23 at 5° from the normal to the bc plane, with a root mean square of 4.65. On their own k-mesh, these sums have 0.39 states per eV and atom at the Fermi level.", "The resistivity times λ is 8.16 × 10⁻¹⁶ Ω m² along b, 16.3 at 5° from c and 27.4 at 5° from the normal to the bc plane, with a harmonic mean of 13.6."]}, "run_times": {"this_property": ["r²SCAN single point with band energies, 3 runs (7 atoms, 480 k-points): from 10 s (bands at 218 k-points) to 19 s (bands at 580 k-points) on 16 vCPUs, summing to 44 s.", "BoltzTraP2, band interpolation and Boltzmann transport, 2 runs (7 atoms, 5 bands): 5 s (218 irreducible k-points) and 6 s (580 irreducible k-points) on 4 vCPUs (AMD EPYC).", "Together these used 12 vCPU-minutes."]}}